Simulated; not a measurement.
{"formula": "Tl4OsO5", "space_group": "I4", "property": "spin–orbit splittings at the band edges", "method": {"name": "r²SCAN with spin–orbit coupling", "program": "dft", "known_error": "In our tests on 11 semiconductors with no atom heavier than tellurium, r²SCAN's split-off energies were typically 5% under the measured ones (in Carrier and Wei, arXiv:cond-mat/0403409), while its gaps are usually too narrow, and its spin splittings have had only one test against measurement (Sakano et al., arXiv:1205.3005)."}, "notes": ["The bands, and so the gap, were made self-consistent with spin–orbit coupling, with no atom moved.", "Coordinates of k are in the reciprocal axes of the conventional cell.", "The remaining notes are on the crystal's structure and ground state.", "Another structure of this formula may hold other molecules, as an isomer does, and then isn't a form of the same compound."], "caution": "Some of these results are doubtful; see the notes after them.", "values": {"r²SCAN_gap_without_the_coupling_eV": 0.53, "r²SCAN_gap_with_the_coupling_eV": 0.49, "valence_top_at": "near k = (0.5, 0.17, 0)", "conduction_bottom_at": "near k = (0.5, 0.23, 0.42)", "valence_spin_splitting_meV": 63, "conduction_spin_splitting_meV": 140, "conduction_spin_splitting_coefficient_α_eV_Å": 0.62}, "structure": {"cell": {"a": 8.466, "c": 5.249}, "sites": [["Tl", "8c", 0.1267, 0.3398, 0], ["Os", "2a", 0, 0, 0.3823], ["O", "2a", 0, 0, 0.0578], ["O", "8c", 0.0895, 0.1947, 0.4906]], "relaxed_in": "r²SCAN+rVV10", "starting_structure": "a calculated one from the Alexandria database"}, "ground_state": {"method": "r²SCAN+rVV10", "program": "dft", "energy_above_hull_meV_per_atom": 75, "magnetic_order": "none"}, "notes_on_the_results": {"notes": ["r²SCAN's gap with the coupling, 0.49 eV, is well under HSE06's with spin–orbit coupling, 1.33, which can make the spin splittings many times too large.", "Without the coupling, neither edge is a threefold level that lies clear of the other bands, so no split-off energy is given.", "Spins at the valence edge: the band's two branches lie 63 meV apart. The edge is a valley away from the k-points at which time reversal makes them meet, so it has no linear coefficient. Of such points the band comes nearest to the edge at Γ, 64 meV lower, near which its branches part by 2αk, with α of 0.56 eV Å along [0 0 1] and next to nothing across it.", "Spins at the conduction edge: the band's two branches lie 143 meV apart. The edge lies 0.197 Å⁻¹ from the zone-boundary point k = (0.5, 0, 0.5), where time reversal makes them meet, and 54 meV lower than the band there. Near that point they part by 2αk, with a linear coefficient α of 0.62 eV Å along [1 −3 −1], 0.16 roughly along [3 1 −1], and next to nothing at right angles to both. The edge's offset is partly in a direction with less splitting, and parts the levels only as 0.139 Å⁻¹ would at the largest α. The spins keep mostly to one axis, roughly along [2 2 −3]. Their component along it makes up 94% of their squared length, with each direction of k weighted by its splitting squared. The points that are equivalent to it, or nearly, have other axes, and over them all the share is 33%. Rashba's pattern makes up 36% of the spins' squared length, with the same weights.", "The remaining notes are on the crystal's structure and ground state.", "The crystal lies 75 meV per atom above another structure of this formula, one from our own calculations in space group I4/m.", "In our tests on crystals of molecules, so narrow a gap in r²SCAN+rVV10 was typically 25 to 40% narrower than HSE06's."]}, "run_times": {"this_property": ["r²SCAN single point, 2 runs (10 atoms): 10 s (45 k-points) and 18 s (256 k-points) on 4 vCPUs (Intel Xeon).", "r²SCAN single point with band energies (10 atoms, 160 k-points, bands at 108 k-points): 14 s on 16 vCPUs (Intel Xeon).", "r²SCAN single point with band energies (10 atoms, 160 k-points, bands at 55 k-points): 23 s on 4 vCPUs (Intel Xeon).", "r²SCAN+SOC single point with band energies (10 atoms, 96 k-points, with a search for the band edges over many further k-points): 27 s on 16 vCPUs (Intel Xeon).", "Together these used 14 vCPU-minutes."]}}